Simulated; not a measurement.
{"formula": "K3NaFeCl6", "space_group": "C2/c", "property": "Bader charges", "method": {"name": "r²SCAN+U+rVV10 (U = 2.5 eV on Fe), with Bader's analysis of the density", "program": "our DFT code", "known_error": "In our tests on over 100 crystals, our DFT code's and VASP's mean charges of an element differed by 0.01 e in the median, and by about 0.3 e at most, in perchlorates, where our DFT code's match a calculation with all the electrons."}, "notes": ["A Bader charge is not an oxidation state: in a salt it's usually smaller, and in an alloy it also counts how the atoms share the space.", "Our own script averages the atoms' charges, and gives any maximum of the density on a bond between two like atoms of a non-metal or metalloid to those atoms.", "The remaining notes are on the crystal's structure and ground state.", "The crystal's structure is within 0.1 Å of space group R-3c.", "In our tests on five chlorides and bromides, the gap in r²SCAN with a U was up to 1.5 eV too narrow.", "r²SCAN+U+rVV10 can choose the wrong magnetic order, or give one to a crystal that really has none.", "With a U, an order of the d orbitals can distort a crystal far more than it really does."], "caution": "The crystal's structure or ground state is in some doubt; see the notes after the results.", "structure": {"cell": {"a": 11.337, "b": 11.904, "c": 8.281, "beta": 93.09}, "sites": [["K", "4e", 0, 0.1283, 0.25], ["K", "8f", 0.1914, 0.4383, 0.3727], ["Na", "4e", 0, 0.7489, 0.25], ["Fe", "4c", 0.25, 0.25, 0], ["Cl", "8f", 0.0661, 0.3555, 0.0464], ["Cl", "8f", 0.1263, 0.083, 0.9188], ["Cl", "8f", 0.2314, 0.314, 0.7084]], "relaxed_in": "r²SCAN+U+rVV10 (U = 2.5 eV on Fe)", "starting_structure": "a measured one from the Crystallography Open Database"}, "values": {"mean_charges_e": {"K": 0.86, "Na": 0.88, "Fe": 1.35, "Cl": -0.8}, "mean_basin_volumes_Å3": {"K": 20.5, "Na": 9.4, "Fe": 10.9, "Cl": 32.3}}, "ground_state": {"method": "r²SCAN+U+rVV10", "program": "our DFT code", "energy_above_hull_meV_per_atom": 0, "magnetic_order": "antiferromagnetic", "kind_of_order_is_decided_in_this_method": false}, "notes_on_the_results": {"notes": ["The remaining notes are on the crystal's structure and ground state.", "The crystal's relaxation began in space group R-3c with 22 atoms in the primitive cell, and didn't keep that symmetry.", "The magnetic order is undecided, since the lowest states are too close to rank with confidence.", "The gap depends on the order: in r²SCAN+U+rVV10 and on the same k-points, another state, with a net moment of 4.0 μB per formula unit, has a gap that is 0.09 eV narrower."]}, "run_times": {"this_property": ["Our DFT code, r²SCAN+U+rVV10 single point with Bader charges (22 atoms, 96 k-points, spin-polarised): 75 s on 16 vCPUs (AMD EPYC)."]}}